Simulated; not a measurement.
{"formula": "GeMoO4", "space_group": "I4_1md", "property": "band gap and magnetic moments under pressure", "method": {"name": "r²SCAN+U (U = 2.7 eV on Mo), from cells of slightly less and more volume with the shape and atoms relaxed, at 0 K", "program": "dft", "known_error": "In our tests of r²SCAN on nine mostly stiff crystals without moments, the gap's dE/d ln V was on average 1.0 eV from the measured one and its dE/dP 7 meV per GPa, though a soft crystal's error per GPa can be many times that, and those tests say nothing of a magnet's slopes."}, "notes": ["The remaining notes are on the crystal's structure and ground state.", "The gap in r²SCAN+U may be too narrow, but a U on Mo or W can also open a gap in a crystal that is really a metal.", "r²SCAN+U can choose the wrong magnetic order, or give one to a crystal that really has none."], "caution": "Some of these results are doubtful; see the notes after them.", "values": {"gap_slope_with_pressure_meV_per_GPa": -2.3, "gap_slope_with_log_volume_eV": 0.57, "least_direct_gap_slope_with_log_volume_eV": -0.37, "log_moment_slope_with_log_volume": 0.25, "hydrostatic_bulk_modulus_GPa": 244}, "structure": {"cell": {"a": 6.404, "c": 6.113}, "sites": [["Ge", "4a", 0, 0, 0], ["Mo", "4a", 0, 0, 0.4978], ["O", "8b", 0, 0.304, 0.0169], ["O", "8b", 0, 0.3067, 0.485]], "relaxed_in": "r²SCAN+U (U = 2.7 eV on Mo)", "starting_structure": "a calculated one from the Alexandria database"}, "ground_state": {"method": "r²SCAN+U", "program": "dft", "energy_above_hull_meV_per_atom": 32, "band_gap_eV": 0.42, "magnetic_order": "ferromagnetic"}, "notes_on_the_results": {"notes": ["With 2% less and more volume (steps of 0.02 in ln V), and the shape and atoms relaxed, in the same magnetic order, the pressure changes by +5.12 and −4.64 GPa, which is a bulk modulus of 244 GPa. Each 1% of volume changes a by 0.40% and c by 0.21%.", "The r²SCAN+U gap changes by −13 meV when squeezed and by +10 meV when stretched, so dE/d ln V is 0.57 eV and dE/dP is −2.3 meV per GPa.", "The least direct gap changes by +6 meV when squeezed and by −9 meV when stretched, so its dE/d ln V is −0.37 eV and its dE/dP is 1.5 meV per GPa.", "The integral of the spin density's size, which is 0.37 μB per atom, changes by −0.49% when squeezed and by +0.51% when stretched, so d ln m/d ln V is 0.25. The net moment doesn't change.", "A slope of under 1 eV in the volume is within the method's error, so even its sign is unsure.", "The remaining notes are on the crystal's structure and ground state.", "The gap depends on the magnetic order: on the k-points of the final runs in r²SCAN+U, an order with opposed spins at +10.7 meV per Mo has a gap about 0.5 eV wider than the given order's."]}, "run_times": {"this_property": ["r²SCAN+U relaxation in a fixed cell, 5 runs (12 atoms, 7×7×7 k-mesh, spin-polarised): from 11 s (1 step) to 20 s (4 steps) on 16 vCPUs (AMD EPYC), summing to 76 s.", "r²SCAN+U single point with band energies, 3 runs (12 atoms, 7×7×7 k-mesh, bands at 39 k-points, spin-polarised): 10 to 13 s each on 16 vCPUs (AMD EPYC), summing to 35 s.", "Together these used 30 vCPU-minutes."]}}